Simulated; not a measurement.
{"formula": "TiTaZn4", "space_group": "F-43m", "property": "magnetic moments under pressure", "method": {"name": "r²SCAN, from cells of slightly less and more volume with the shape and atoms relaxed, at 0 K", "program": "dft", "known_error": "In our tests of r²SCAN on three strongly magnetic metals, the net moment's fall with pressure was within 12% of the measured one in two of them, but three times too small in YFe₂, and in 29 crystals whose d ln m/d ln V was 1 or more, another meta-GGA found no magnetic order in half, and typically differed by a factor of two in the rest."}, "notes": ["The values leave out spin–orbit coupling.", "The remaining notes are on the crystal's structure and ground state.", "r²SCAN can give a metal moments that are too large, or that the real one lacks, and can choose the wrong order."], "caution": "The crystal's structure or ground state is in some doubt; see the notes after the results.", "values": {"log_moment_slope_with_log_volume": 1.61, "hydrostatic_bulk_modulus_GPa": 141}, "structure": {"cell": {"a": 7.054}, "sites": [["Ti", "4a", 0, 0, 0], ["Ta", "4c", 0.25, 0.25, 0.25], ["Zn", "16e", 0.6249, 0.6249, 0.6249]], "relaxed_in": "r²SCAN", "starting_structure": "a calculated one from the Alexandria database"}, "ground_state": {"method": "r²SCAN", "program": "dft", "energy_above_hull_meV_per_atom": 58, "magnetic_order": "antiferromagnetic"}, "notes_on_the_results": {"notes": ["With 2% less and more volume (steps of 0.02 in ln V), and the shape and atoms relaxed, in the same magnetic order, the pressure changes by +2.95 and −2.69 GPa, which is a bulk modulus of 141 GPa.", "The integral of the spin density's size, which is 0.33 μB per atom, changes by −3.23% when squeezed and by +3.22% when stretched, so d ln m/d ln V is 1.61.", "The remaining notes are on the crystal's structure and ground state.", "In its magnetic order, a distortion strains the crystal by up to 0.8% and shifts atoms by up to 0.03 Å, which is averaged out in the structure that is given."]}, "run_times": {"this_property": ["r²SCAN relaxation in a fixed cell, 5 runs (12 atoms, 500 k-points, spin-polarised): from 20 s (1 step) to 35 s (3 steps) on 16 vCPUs, summing to 2.3 min."]}}